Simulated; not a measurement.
{"formula": "La3Ir2Zn9", "space_group": "Immm", "property": "Mössbauer parameters", "of": {"nucleus": "193Ir"}, "method": {"name": "r²SCAN", "program": "dft", "known_error": "These runs use's own PAW data, which differ from the ground state's."}, "notes": ["Spin–orbit coupling is left out, which can move the gradients at and beside Ir. In our tests it moved some heavy elements' by next to nothing, and Bi's in Bi₂Se₃ by over half.", "Where the asymmetry is near 1, the signs and Vzz's axis say little."], "values": {"sites": {"Ir": {"isomer_shift_mm_per_s": 0.22, "quadrupole_splitting_mm_per_s": 4.4, "Vzz_1e21_V_per_m2": 25.9, "asymmetry": 0.81, "Vzz_axis": "along b"}}}, "structure": {"cell": {"a": 4.338, "b": 9.2, "c": 13.214}, "sites": [["La", "2a", 0, 0, 0], ["La", "4i", 0, 0, 0.3131], ["Ir", "4h", 0, 0.219, 0.5], ["Zn", "2d", 0.5, 0, 0.5], ["Zn", "8l", 0, 0.2826, 0.1199], ["Zn", "8l", 0, 0.3531, 0.3285]], "relaxed_in": "r²SCAN", "starting_structure": "a calculated one from the Alexandria database"}, "ground_state": {"method": "r²SCAN", "program": "dft", "energy_above_hull_meV_per_atom": 61, "magnetic_order": "none"}, "notes_on_the_results": {"notes": ["The parameters are for atoms at rest. Velocities are for the γ ray of 73 keV. The splitting has the sign of eQVzz, for the ground level's tabulated quadrupole moment Q of +751 mb (Stone, IAEA, INDC(NDS)-0833, 2021).", "By Löwdin's projections in the DFT code, Ir's d orbitals hold 8.42 electrons, and dxy + dx²−y² − (dxz + dyz)/2 − dz² is −0.04, with z along the axis of Vzz. These counts move charge from anions to cations, so they compare only between sites with like neighbours, and to about 0.03 electron. A positive imbalance makes Vzz more positive, but uneven p orbitals, which aren't counted, often outweigh it.", "The isomer shift is against Ir metal, from the density at the nucleus by a straight line that is fitted to the measured shifts of 7 sites. So few sites make the known error itself unsure, and five of them are complex ions, which we calculated in salts of our own choice."]}, "run_times": {"this_property": ["r²SCAN single point with electric field gradients (14 atoms, 675 k-points): 59 s on 4 vCPUs (Intel Xeon).", "r²SCAN single point with electric field gradients on a coarser k-mesh as a check (14 atoms, 400 k-points): 37 s on 4 vCPUs (Intel Xeon).", "r²SCAN single point (14 atoms, 400 k-points): 13 s on 16 vCPUs (AMD EPYC).", "Together these used 9.9 vCPU-minutes."]}}